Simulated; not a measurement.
{"material": "amorphous Bi₅₆Ta₄₄ oxide", "nominal_atomic_percent": {"Bi": 19.05, "O": 65.99, "Ta": 14.97}, "how_its_cells_were_made": "The learned potential PET-MAD-S 1.6 cooled 6 melts of about 100 atoms (starting temperature 4200 to 4500 K) at 91 to 99 K/ps, with its pressure corrected to DFT's, to 45% of their starting temperature, and then to 300 K in a few ps. VASP, in r²SCAN+rVV10 without spin, then relaxed each glass's atoms and volume at 0 K. Springs kept the hot anions from pairing. So fast a quench leaves more disorder than a real glass has, and the composition may really crystallise or unmix.", "cell": "Number 4 of 6. One cell's values scatter about the glass's.", "atoms_in_the_cell": {"Bi": 19, "O": 66, "Ta": 15}, "structure": {"method": "A learned potential's quench, last relaxed in r²SCAN+rVV10 by our DFT code.", "cubic_cell_side_angstrom": 11.6, "positions_angstrom": {"Bi": [[4.71, 1.03, 8.57], [3.6, 7.23, 0.64], [3.3, 3.43, 10.76], [7.21, 1.72, 11.26], [9.25, 8.04, 1.81], [0.77, 9.41, 3.97], [6.61, 7.48, 7.02], [9.57, 2.65, 8.63], [8.45, 6.08, 10.22], [2.13, 0.99, 5.33], [4.98, 10.51, 5.8], [5.75, 1.59, 2.8], [4.74, 4.28, 5.32], [8.55, 6.03, 4.63], [10.89, 7.2, 6.81], [9.81, 0.09, 3.06], [7.58, 1.27, 5.84], [1.57, 11.39, 9.36], [7.78, 10.86, 9.05]], "O": [[5.3, 3.11, 7.22], [10.62, 4.62, 2.35], [4.56, 5.4, 0.12], [1.67, 7.36, 7.7], [8.06, 3.58, 7.35], [3.51, 2.26, 0.92], [7.7, 9.32, 0.78], [7.03, 0.29, 1.66], [6.31, 3.26, 1.17], [1.2, 2.77, 6.0], [3.93, 10.49, 9.15], [10.11, 1.74, 6.64], [4.46, 11.42, 1.53], [10.15, 9.7, 2.66], [10.79, 4.18, 7.58], [10.12, 2.8, 4.22], [10.87, 7.28, 8.95], [8.99, 11.4, 5.22], [9.2, 2.41, 1.27], [2.86, 1.66, 9.47], [5.4, 3.07, 9.99], [11.48, 11.4, 4.44], [6.25, 5.6, 8.44], [3.24, 7.45, 10.03], [0.05, 1.11, 10.05], [8.73, 7.12, 6.57], [5.33, 6.75, 2.3], [11.2, 3.38, 11.44], [1.84, 4.22, 1.08], [4.21, 8.23, 7.5], [5.68, 9.44, 2.65], [0.67, 6.54, 1.86], [7.63, 2.34, 3.72], [2.22, 9.34, 5.62], [6.2, 11.3, 10.81], [7.73, 4.85, 2.66], [4.87, 8.89, 11.49], [9.69, 11.1, 8.03], [9.14, 0.64, 10.96], [10.97, 5.08, 5.14], [2.14, 10.41, 2.64], [3.48, 2.73, 4.48], [2.09, 11.39, 11.45], [8.08, 3.99, 9.98], [2.0, 1.6, 2.77], [11.41, 0.59, 1.41], [6.35, 6.32, 5.08], [6.36, 8.65, 9.15], [0.72, 0.16, 6.95], [7.21, 6.05, 0.28], [1.39, 6.98, 4.81], [1.1, 5.99, 10.79], [1.03, 9.11, 10.17], [3.46, 5.71, 6.12], [10.33, 7.09, 3.72], [7.5, 1.47, 8.89], [1.57, 4.45, 3.6], [4.17, 7.88, 4.64], [7.81, 7.62, 3.33], [3.71, 0.63, 6.76], [6.01, 0.36, 4.62], [10.08, 5.92, 11.53], [6.49, 11.14, 7.24], [4.47, 4.31, 2.68], [6.53, 8.99, 5.32], [10.92, 9.3, 6.19]], "Ta": [[10.62, 11.16, 6.43], [4.53, 8.79, 9.4], [0.33, 5.91, 3.65], [2.89, 7.57, 6.09], [9.05, 3.45, 2.77], [2.63, 0.22, 1.52], [2.78, 3.37, 2.6], [0.07, 5.1, 0.58], [6.02, 5.09, 1.41], [10.7, 1.5, 11.59], [6.12, 10.27, 0.89], [11.07, 3.31, 5.94], [5.87, 7.95, 3.78], [1.09, 7.45, 9.52], [6.54, 3.81, 8.52]]}}, "density": {"method": "The volume that VASP's r²SCAN+rVV10 gave after the learned potential's quench.", "known_error": "It was 4% from the measured density (root mean square) in 45 oxide glasses and dense films.", "g_per_cm3": 8.24}, "thermal_conductivity": {"method": "Calculated by the harmonic theory of Allen and Feldman, in r²SCAN+rVV10 without spin, by our plane-wave PAW DFT code. That relaxed the cell's atoms again at its volume, to 0.003 eV/Å, and found its force constants by perturbation theory, at 500 eV and Γ. They were interpolated to 4×4×4 wavevectors, with the long-ranged forces of the Born charges. A mode's diffusivity sums its couplings to the others by the heat flux, and we gave that sum's delta function a Gaussian's standard deviation of 0.88 meV, which is four spacings of the lower half of the modes. The modes have Bose–Einstein statistics, and the structure is frozen at every temperature. Anharmonicity, the long free paths of sound waves, any electrons' heat and a film's interfaces are left out.", "known_error": "It usually reads low, and it failed its check on films. For about 55 bulk oxide glasses at room temperature, it gave a median 0.8 of the measured value, and 0.65 to 1.1 for eight in ten. About a quarter of those were measured as diffusivities, which we multiplied by our own heat capacities. For 19 oxide and nitride films the median was 0.8 too, but that range was 0.5 to 1.6, and it predicted the changes between one laboratory's films no better than assuming none. In–Zn and In–Ga–Zn oxides read 0.45 to 0.75, and no oxide of Hf or Zr could be checked. Other temperatures are nearly unchecked, and the cold values can be much lower still, as Si₃N₄'s was at 100 K.", "at_300_k_w_per_m_k": 0.612, "along_x_y_and_z_at_300_k_w_per_m_k": [0.602, 0.578, 0.657], "by_temperature_w_per_m_k": {"100 K": 0.325, "150 K": 0.437, "200 K": 0.516, "250 K": 0.573, "300 K": 0.612, "400 K": 0.662, "500 K": 0.69, "600 K": 0.706}}, "dielectric_response": {"method": "Perturbation theory in r²SCAN+rVV10 by our DFT code, on a shifted 2×2×2 mesh, with the ions' part from the harmonic modes at Γ. One soft mode can dominate that part in a cell.", "known_error": "These weren't themselves checked against measurements. In 356 oxide cells both constants were a median 2% above those of a method in VASP, whose static constant erred by about 25% against measured oxides. That one was 1.6 to 1.8 times too high for five of nine films with much La or Zr, and only 0.4 to 0.6 of the four highest measured constants, those of Nb₂O₅, SrTa₂O₆, LaLuO₃ and a bismuth borate.", "electronic_dielectric_constant": 4.87, "static_dielectric_constant": 28.9, "mean_born_charges_e": {"Bi": 4.34, "O": -2.68, "Ta": 6.27}}, "run_times": ["r²SCAN+rVV10 relaxation, perturbation theory with a field and Allen–Feldman sums in our DFT code (100 atoms): 662 s on 16 vCPUs (AMD EPYC)."]}